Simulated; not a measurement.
{"material": "amorphous SiO₂/largely crystalline HfO₂ with an oxide layer of 75% Ba and 25% B", "family": "dipole layers between amorphous silica and largely crystalline hafnia", "design": {"dopant": "B", "codopant": "Ba", "share": 75}, "added_cations_1e14_per_cm2": {"B": 1.81, "Ba": 5.44}, "method": "Learned potentials made this structure. NEP89 quenched the two films, and PET-MAD relaxed them, and then, with every mass set to 25 u, melted the middle of the stack at 5000 K, held it at 3200 K for 4.5 ps, cooled it to 1400 K in 9 ps and then to 100 K, and relaxed it. r²SCAN at 500 eV (PAW, Γ point, dipole correction) then relaxed it for up to 12 steps, towards 0.12 eV/Å. Atoms tagged 0 stayed where the potentials put them, and those tagged 2 moved as one body. The undoped stacks' and crystalline oxides' values were calculated beforehand in the DFT code, with the same PAW files. A threshold shift is the vacuum step of a blank, which is the same stack with a layer of HfO₂, less this stack's.", "check_against_measurements": "This method missed its check: for six elements, differences between mean shifts were 0.32 V off, where 0.25 was allowed and predicting no change gives 0.44. That supports a large change's direction, and not its size. The other quantities are unchecked. No measured shift was compared for B. No measured shift was compared for Ba.", "limits": "There is no silicon channel, gate metal or fixed charge, and the layer was put at the interface by hand. The potentials have no explicit long-range electrostatics. PET-MAD's energies favour large dipoles more than r²SCAN's do, so it probably exaggerates differences between layers. The slab's free faces can set its gap. The melt's height is fixed by an assumed volume for each oxide, which the added thickness mostly repeats.", "note": "This is one small glass. Its step scatters from glass to glass by 0.6 to 1.2 V, depending on the layer, so only the mean of many is a prediction. A state's shares are as the DFT code divides it among the atoms, and another division would give other shares.", "zero_of_the_shifts": "The blank only adds HfO₂ to HfO₂, which should shift nothing, yet its vacuum step lies 0.26 ± 0.05 V from that of the stack with no layer, for an unknown cause. So the zero of these shifts is unsure by about that much, and those from the blank were mostly more negative than the measured ones.", "threshold_shift_of_all_cells_V": {"mean": -1.201, "standard_error": 0.093, "cells": 127, "mean_from_the_stack_with_no_layer": -0.94}, "r2SCAN": {"vacuum_step_hafnia_less_silica_eV": -0.919, "slab_gap_eV": 3.776, "highest_filled_state_shares": {"O": 0.93, "Si": 0.01, "Hf": 0.03, "Ba": 0.02, "B": 0.0}, "lowest_empty_state_shares": {"O": 0.39, "Si": 0.0, "Hf": 0.61, "Ba": 0.0, "B": 0.0}, "threshold_shift_V": -0.91, "largest_force_left_eV_per_angstrom": 0.253, "dopants": {"B": {"effective_coordination_number": 2.93, "oxygen_bond_angstrom": 1.375, "share_of_its_oxygens_on_Si": 0.17, "share_of_its_oxygens_on_Hf": 0.67}, "Ba": {"effective_coordination_number": 5.75, "oxygen_bond_angstrom": 2.719, "share_of_its_oxygens_on_Si": 0.58, "share_of_its_oxygens_on_Hf": 0.42}}, "Si_O_Si_bridges": 43, "oxygens_on_one_Si": 10, "O_O_bonds": 0}, "structure_from_the_learned_potentials": {"cell_angstrom": [10.5, 10.5, 29.0], "elements": "O O Si O O Si O O O O Si Si O Si O O Si Si Si O Si O O O Si Si O O O O Si Si O O O O Si O O O O O Si O Si Si O Si O O O O Si O O O O O O O O Si O Si Si Si O O Si O O O O O Hf O O O O O O Hf Hf Hf Hf O Hf Hf O O O O O O O Hf O Hf O O O O O O Hf O Hf Hf O O Hf O Hf O O O O O Hf Hf Hf O O Hf O O O Hf O O O Hf Hf O O Hf O O O O Hf Hf O O Ba O Ba Ba Ba O B B O O O Ba O Ba O O O", "tags": "10011100110111100111001010010100011010000001010000110001011001111111010121122121211112211111222221211221122211222122111111112222111221221211222211111111111111111", "positions_angstrom": [[9.025, 8.255, 11.805], [4.109, 6.675, 7.261], [1.584, 4.051, 7.785], [0.566, 10.06, 11.971], [3.38, 6.063, 13.209], [2.165, 3.001, 10.51], [2.352, 7.379, 5.508], [8.678, 5.124, 7.402], [5.202, 0.198, 10.125], [8.887, 3.44, 9.501], [1.629, 8.667, 6.229], [7.564, 8.421, 11.123], [0.869, 7.682, 13.084], [1.387, 9.19, 9.28], [7.694, 7.91, 15.864], [1.655, 8.47, 7.855], [7.398, 9.168, 8.318], [8.722, 6.626, 16.256], [0.089, 0.663, 10.855], [2.611, 3.843, 11.823], [3.836, 0.393, 6.086], [2.869, 3.189, 7.317], [8.591, 6.784, 17.936], [0.127, 3.354, 7.62], [3.886, 4.784, 12.394], [7.943, 5.652, 6.038], [7.91, 9.407, 5.218], [0.354, 10.449, 9.381], [6.96, 10.434, 7.397], [0.968, 8.101, 10.43], [5.672, 6.67, 7.681], [6.789, 10.482, 5.777], [5.194, 10.15, 5.536], [3.285, 1.975, 9.916], [10.359, 6.422, 16.322], [5.534, 3.272, 6.443], [0.157, 8.448, 11.89], [0.074, 8.82, 5.741], [6.182, 8.06, 8.377], [6.534, 6.389, 6.35], [7.602, 4.289, 5.165], [2.514, 9.981, 5.834], [3.943, 3.288, 6.087], [2.853, 9.814, 9.69], [9.007, 8.393, 5.943], [5.642, 0.201, 11.737], [3.984, 0.674, 7.692], [2.973, 6.073, 6.255], [8.116, 2.613, 7.068], [3.692, 1.853, 5.332], [0.934, 2.041, 10.993], [1.78, 4.112, 9.402], [9.042, 3.619, 7.916], [3.614, 4.779, 5.433], [7.008, 1.477, 5.132], [4.757, 3.736, 13.22], [8.846, 6.849, 5.391], [4.626, 5.486, 11.026], [9.614, 5.374, 11.295], [8.65, 8.45, 7.542], [5.913, 5.393, 8.649], [3.848, 0.582, 9.315], [8.696, 3.174, 12.23], [8.642, 4.202, 10.935], [8.231, 1.609, 12.356], [6.089, 5.596, 10.307], [7.026, 4.464, 10.879], [9.036, 0.91, 11.105], [7.038, 2.917, 5.902], [7.83, 9.364, 9.826], [1.665, 5.462, 7.006], [4.354, 0.127, 12.678], [0.509, 5.98, 23.861], [9.36, 5.981, 20.199], [2.755, 4.257, 19.712], [8.149, 7.722, 21.853], [5.429, 0.726, 22.048], [4.104, 4.279, 18.214], [8.193, 2.47, 23.807], [4.07, 9.52, 20.173], [0.503, 2.48, 23.866], [4.996, 9.489, 18.281], [2.504, 7.762, 19.76], [0.053, 5.886, 18.434], [5.356, 6.008, 18.569], [0.502, 9.483, 23.868], [6.901, 4.221, 23.434], [7.961, 7.511, 19.771], [8.998, 9.387, 19.921], [6.556, 0.267, 18.531], [3.696, 7.773, 18.136], [6.556, 4.335, 18.102], [8.149, 4.219, 21.849], [8.193, 9.466, 23.813], [5.428, 4.226, 22.044], [1.651, 7.732, 23.439], [0.178, 0.728, 22.05], [2.673, 0.787, 19.725], [2.899, 7.737, 21.852], [1.443, 4.408, 17.834], [1.318, 0.752, 18.147], [8.149, 0.718, 21.854], [5.428, 7.729, 22.046], [9.25, 0.933, 18.151], [5.305, 2.532, 18.291], [0.176, 7.731, 22.052], [4.313, 2.477, 22.333], [6.9, 7.722, 23.437], [6.244, 8.012, 18.96], [6.788, 2.486, 19.783], [1.649, 0.731, 23.442], [8.198, 5.966, 23.807], [9.564, 2.475, 22.336], [9.381, 4.147, 18.262], [5.752, 2.474, 23.861], [2.944, 9.482, 23.812], [1.525, 9.561, 19.994], [9.311, 2.467, 20.213], [7.924, 4.181, 19.67], [0.091, 9.692, 18.34], [0.138, 2.486, 18.324], [4.047, 2.488, 20.171], [5.495, 2.238, 16.37], [8.007, 0.859, 19.745], [2.9, 4.229, 21.848], [2.95, 5.981, 23.803], [2.947, 2.484, 23.81], [9.566, 5.975, 22.335], [0.668, 2.774, 16.362], [0.892, 7.759, 18.399], [4.045, 6.021, 20.189], [9.562, 9.478, 22.339], [6.898, 0.721, 23.439], [8.334, 5.457, 15.26], [5.756, 5.975, 23.858], [4.316, 5.978, 22.33], [6.778, 5.858, 20.072], [0.178, 4.226, 22.05], [2.123, 4.473, 15.463], [10.346, 9.342, 16.492], [1.654, 4.228, 23.437], [4.312, 9.478, 22.337], [5.751, 9.474, 23.865], [2.899, 0.735, 21.855], [6.134, 4.432, 15.215], [5.787, 6.646, 16.619], [3.585, 1.876, 14.509], [3.543, 8.115, 11.856], [1.884, 7.663, 15.656], [1.526, 5.886, 19.908], [6.337, 7.85, 16.268], [1.457, 3.899, 16.441], [6.646, 1.435, 11.976], [6.466, 9.261, 11.998], [3.968, 0.778, 18.151], [0.046, 4.972, 13.601], [1.531, 2.611, 19.805], [8.013, 0.107, 15.882], [6.773, 7.036, 10.757], [8.558, 1.078, 13.791], [5.65, 9.032, 16.345]]}, "structure_after_r2SCAN": {"cell_angstrom": [10.5, 10.5, 29.0], "elements": "O O Si O O Si O O O O Si Si O Si O O Si Si Si O Si O O O Si Si O O O O Si Si O O O O Si O O O O O Si O Si Si O Si O O O O Si O O O O O O O O Si O Si Si Si O O Si O O O O O Hf O O O O O O Hf Hf Hf Hf O Hf Hf O O O O O O O Hf O Hf O O O O O O Hf O Hf Hf O O Hf O Hf O O O O O Hf Hf Hf O O Hf O O O Hf O O O Hf Hf O O Hf O O O O Hf Hf O O Ba O Ba Ba Ba O B B O O O Ba O Ba O O O", "tags": "10011100110111100111001010010100011010000001010000110001011001111111010121122121211112211111222221211221122211222122111111112222111221221211222211111111111111111", "positions_angstrom": [[9.078, 8.26, 11.823], [4.109, 6.675, 7.261], [1.584, 4.051, 7.785], [0.62, 10.042, 11.949], [3.318, 5.994, 13.145], [2.246, 2.965, 10.486], [2.352, 7.379, 5.508], [8.678, 5.124, 7.402], [5.276, 0.146, 10.06], [8.862, 3.382, 9.479], [1.629, 8.667, 6.229], [7.629, 8.412, 11.114], [0.998, 7.614, 12.953], [1.411, 9.209, 9.261], [8.01, 7.418, 15.539], [1.655, 8.47, 7.855], [7.398, 9.168, 8.318], [9.152, 6.222, 15.882], [0.154, 0.663, 10.85], [2.765, 3.764, 11.792], [3.836, 0.393, 6.086], [2.869, 3.189, 7.317], [8.963, 6.244, 17.559], [0.127, 3.354, 7.62], [3.994, 4.747, 12.403], [7.943, 5.652, 6.038], [7.91, 9.407, 5.218], [0.414, 10.493, 9.361], [6.96, 10.434, 7.397], [0.957, 8.104, 10.363], [5.672, 6.67, 7.681], [6.789, 10.482, 5.777], [5.194, 10.15, 5.536], [3.35, 1.937, 9.899], [10.771, 5.895, 16.008], [5.534, 3.272, 6.443], [0.215, 8.423, 11.85], [0.074, 8.82, 5.741], [6.182, 8.06, 8.377], [6.534, 6.389, 6.35], [7.602, 4.289, 5.165], [2.514, 9.981, 5.834], [3.943, 3.288, 6.087], [2.893, 9.789, 9.682], [9.007, 8.393, 5.943], [5.706, 0.173, 11.673], [3.984, 0.674, 7.692], [2.973, 6.073, 6.255], [8.116, 2.613, 7.068], [3.692, 1.853, 5.332], [0.991, 2.047, 10.999], [1.82, 4.092, 9.404], [9.042, 3.619, 7.916], [3.614, 4.779, 5.433], [7.008, 1.477, 5.132], [4.925, 3.789, 13.243], [8.846, 6.849, 5.391], [4.679, 5.513, 11.044], [9.63, 5.404, 11.116], [8.65, 8.45, 7.542], [5.913, 5.393, 8.649], [3.899, 0.541, 9.304], [8.737, 3.189, 12.162], [8.654, 4.214, 10.873], [8.264, 1.629, 12.292], [6.124, 5.612, 10.301], [7.043, 4.463, 10.859], [9.098, 0.887, 11.107], [7.038, 2.917, 5.902], [7.878, 9.354, 9.812], [1.665, 5.462, 7.006], [4.395, 0.075, 12.57], [0.877, 5.383, 23.465], [9.696, 5.389, 19.808], [3.119, 3.692, 19.327], [8.517, 7.124, 21.456], [5.796, 0.129, 21.652], [4.462, 3.658, 17.813], [8.561, 1.872, 23.411], [4.429, 8.908, 19.777], [0.871, 1.883, 23.47], [5.335, 8.882, 17.887], [2.862, 7.182, 19.393], [0.406, 5.338, 18.078], [5.733, 5.361, 18.124], [0.87, 8.885, 23.472], [7.269, 3.623, 23.038], [8.283, 6.919, 19.387], [9.332, 8.802, 19.533], [6.889, -0.323, 18.157], [4.028, 7.176, 17.739], [6.944, 3.697, 17.696], [8.517, 3.621, 21.453], [8.561, 8.869, 23.417], [5.796, 3.628, 21.648], [2.019, 7.134, 23.042], [0.546, 0.131, 21.654], [3.008, 0.186, 19.331], [3.267, 7.14, 21.456], [1.823, 3.926, 17.481], [1.635, 0.128, 17.748], [8.517, 0.12, 21.458], [5.796, 7.132, 21.65], [9.57, 0.382, 17.744], [5.672, 1.911, 17.939], [0.544, 7.133, 21.656], [4.681, 1.879, 21.937], [7.267, 7.124, 23.041], [6.594, 7.409, 18.532], [7.16, 1.896, 19.422], [2.017, 0.133, 23.046], [8.566, 5.368, 23.411], [9.932, 1.878, 21.94], [9.764, 3.556, 17.852], [6.12, 1.877, 23.465], [3.312, 8.885, 23.416], [1.871, 8.985, 19.647], [9.689, 1.871, 19.815], [8.308, 3.586, 19.27], [0.385, 9.083, 17.968], [0.507, 1.878, 17.925], [4.402, 1.885, 19.78], [5.853, 1.61, 16.036], [8.364, 0.274, 19.356], [3.268, 3.631, 21.452], [3.318, 5.384, 23.406], [3.315, 1.886, 23.414], [9.934, 5.377, 21.939], [1.225, 2.226, 16.01], [1.265, 7.196, 18.058], [4.421, 5.417, 19.774], [9.93, 8.88, 21.943], [7.266, 0.124, 23.043], [8.796, 5.162, 14.749], [6.124, 5.377, 23.462], [4.684, 5.38, 21.934], [7.135, 5.249, 19.643], [0.546, 3.628, 21.654], [2.417, 4.122, 15.14], [10.462, 8.689, 16.179], [2.022, 3.631, 23.04], [4.68, 8.881, 21.941], [6.119, 8.876, 23.469], [3.267, 0.138, 21.459], [6.987, 3.551, 14.74], [6.17, 5.991, 16.186], [3.704, 1.772, 14.46], [3.552, 8.089, 11.804], [2.484, 6.966, 15.472], [1.878, 5.31, 19.572], [6.657, 7.229, 15.875], [1.828, 3.459, 16.116], [6.682, 1.441, 11.894], [6.562, 9.274, 11.998], [4.292, 0.163, 17.759], [0.432, 4.901, 13.234], [1.895, 2.027, 19.381], [8.21, -0.451, 15.54], [6.827, 7.039, 10.742], [8.499, 1.23, 13.794], [5.904, 8.382, 15.946]]}, "run_times": ["melt and quench of 2 cells with the learned potential PET-MAD, 64 runs (161 atoms): 2,412 to 5,776 s each on 4 vCPUs (AMD EPYC, Intel Xeon).", "r²SCAN relaxation, 127 runs (161 atoms): 145 to 1,361 s each on 16 vCPUs (AMD EPYC, Intel Xeon).", "HSE06 single point, 4 runs (161 atoms): 415 to 1,049 s each on 16 vCPUs (AMD EPYC, Intel Xeon)."]}